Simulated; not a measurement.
{"formula": "Na2NiPuO6", "space_group": "P2_1/c", "property": "relaxed structure and formation energy", "method": {"name": "r²SCAN+U (U = 2.4 eV on Ni and 1 eV on Pu)", "program": "dft", "known_error": "On 18 oxides and halides of Np and Pu in our tests, each left out of the fit of its elements' energies, it missed measured formation enthalpies by 0.04 eV per atom on average, but, partly against estimated enthalpies, it put some halides 0.05 to 0.27 too low."}, "notes": ["A learned potential took the relaxation's first steps, and DFT finished it. No distortion of lower symmetry was looked for, except any that an order of spins or orbitals brings, so the crystal may be unstable against one.", "The values with spin–orbit coupling rest on a further run, with no atom moved and the spins started along c. All the others leave it out.", "The hull is built from a list of measured and predicted phases of these elements, in the same method. Most of those were relaxed by a learned potential and then loosely by DFT, which in a few left the potential's cell as it was.", "The energies of the metals with a U, and of O₂, F₂ and Cl₂, each have a shift that is fitted to measured formation enthalpies.", "The density takes Pu's mass number as 244.", "A label such as O1 counts that element's sites, in the structure's order.", "Through its 9 O, Na shares faces with 1 Ni and 1 Pu, edges with 6 Na, 3 Ni and 3 Pu, and corners with 6 Na. Through its 6 O, Ni shares faces with 2 Na, edges with 6 Na, and corners with 6 Pu. Through its 6 O, Pu shares faces with 2 Na, edges with 6 Na, and corners with 6 Ni.", "The formation energy is relative to bcc Na, Ni's fitted energy, Pu's fitted energy and O₂'s fitted energy.", "Our list of phases has no other structure of this formula, so none was compared.", "The moments on plutonium are the spins alone, without the orbital moment, which opposes the spin and is usually as large or larger. The real moments on plutonium, and their order, may be quite different, or they may vanish.", "Plutonium has no stable isotope, so this crystal is radioactive.", "The formation energy isn't corrected for spin–orbit coupling.", "In our tests on oxides, the gap in r²SCAN with a U missed measured ones by 0.5 eV on average, and was about as often too wide as too narrow.", "r²SCAN+U can choose the wrong magnetic order, or give one to a crystal that really has none."], "caution": "Some of these results are doubtful; see the notes after them.", "values": {"formation_energy_eV_per_atom": -1.856, "energy_above_hull_meV_per_atom": 104, "band_gap_eV": 0.38, "gap_is_direct": false, "least_direct_gap_eV": 0.45, "density_g_per_cm3": 6.45, "volume_Å3_per_atom": 11.46, "magnetic_order": "ferromagnetic", "kind_of_order_is_decided_in_this_method": true, "net_moment_μB_per_formula_unit": 2.0, "band_gap_with_spin_orbit_eV": 0.35, "dimensions_of_bonding": 3, "is_polar": false, "nearest_neighbours_Å": {"Ni–O": 1.89, "Pu–O": 1.9, "Na–O": 2.35}, "neighbours": {"Na": "9 O (8 at 2.35 to 2.74 and 1 at 3.08 Å) [2 more O at 3.18 to 3.25 Å]", "Ni": "6 O (2 at 1.89, 2 at 1.91 and 2 at 2.08 Å) [NiO₆ octahedron]", "Pu": "6 O (2 at 1.90, 2 at 2.03 and 2 at 2.06 Å) [PuO₆ octahedron]", "O1": "1 Ni at 1.91 Å, 1 Pu at 2.06 Å and 3 Na (1 at 2.35, 1 at 2.66 and 1 at 2.67 Å)", "O2": "1 Pu at 1.90 Å, 1 Ni at 2.08 Å and 3 Na (1 at 2.39, 1 at 2.61 and 1 at 2.74 Å)", "O3": "1 Ni at 1.89 Å, 1 Pu at 2.03 Å and 3 Na (1 at 2.35, 1 at 2.47 and 1 at 3.08 Å)"}, "shortest_distances_of_other_pairs_Å": {"Na–Ni": 3.17, "Na–Pu": 3.21, "Na–Na": 3.77, "Ni–Pu": 3.82}, "lowest_mixture_of_other_formulas": [{"formula": "NaNi2O4", "space_group": "P2_1/m", "share_of_atoms": 0.35, "formation_energy_eV_per_atom": -1.155, "structure_is_from": "our own calculations"}, {"formula": "Na2PuO4", "space_group": "Pbam", "share_of_atoms": 0.35, "formation_energy_eV_per_atom": -2.438, "structure_is_by_analogy": true}, {"formula": "Na2Pu2O7", "space_group": "P2_1/m", "share_of_atoms": 0.275, "formation_energy_eV_per_atom": -2.553, "structure_is_by_analogy": true}, {"formula": "O2", "share_of_atoms": 0.025}], "energy_above_that_mixture_meV_per_atom": 104}, "structure": {"cell": {"a": 5.493, "b": 5.463, "c": 9.414, "beta": 125.81}, "sites": [["Na", "4e", 0.2417, 0.0329, 0.7456], ["Ni", "2a", 0, 0, 0], ["Pu", "2d", 0.5, 0, 0.5], ["O", "4e", 0.1596, 0.2214, 0.4583], ["O", "4e", 0.2567, 0.7221, 0.4563], ["O", "4e", 0.3205, 0.0237, 0.241]], "relaxed_in": "r²SCAN+U (U = 2.4 eV on Ni and 1 eV on Pu)", "before_relaxation": {"source": "a calculated one from the Alexandria database", "space_group": "P2_1/c", "cell": {"a": 5.546, "b": 5.614, "c": 9.612, "beta": 124.92}, "sites": [["Na", "4e", 0.2408, 0.0347, 0.7486], ["Ni", "2a", 0, 0, 0], ["Pu", "2d", 0.5, 0, 0.5], ["O", "4e", 0.1746, 0.2052, 0.4601], ["O", "4e", 0.2554, 0.716, 0.4581], ["O", "4e", 0.3342, 0.0209, 0.2549]]}}, "notes_on_the_results": {"notes": ["Occupations of the d and f shells' natural orbitals, out of 1 for each spin, with U = 2.4 eV on Ni and 1 eV on Pu: Ni, majority 0.99 × 3, 0.97, 0.66 and minority 0.99 × 3, 0.34, 0.21; Pu, majority 0.99, 0.61, 0.46, 0.44, 0.27, 0.26 × 2 and minority 0.40, 0.30, 0.28, 0.22, 0.21, 0.19, 0.00. These 5f orbitals are found without spin–orbit coupling, which would mix them, so the real states are combinations of them.", "The electrons with a U may settle in several states, and this is the lowest that a search found in this cell.", "The band gap is indirect, from the zone-boundary point k = (0.5, 0, −1) to a point near k = (0.11, 0, −0.6). Both edges of the gap belong to the majority spin. The least direct gap within one spin lies at the zone-boundary point k = (0.5, 0, −1). Here k is in the reciprocal axes of the conventional cell.", "Spin–orbit coupling changes the gap by at most a third, and on average narrows the direct gaps by under a third of the least one, so the bands are taken not to be inverted by it."]}, "run_times": {"relaxation_and_ground_state": ["The learned potential PET-OMat, first guess at the structure, which DFT may not use (20 atoms): 8 s on 4 vCPUs (AMD EPYC).", "r²SCAN+U single point, 12 runs (20 atoms): from 32 s (24 k-points, spin-polarised, light settings) to 2.5 min (36 k-points, spin-polarised) on 4 vCPUs (Intel Xeon), summing to 17 min.", "r²SCAN+U single point, 27 runs (spin-polarised): from 20 s (20 atoms, 90 k-points, light settings) to 4.0 min (40 atoms, 100 k-points) on 16 vCPUs, summing to 31 min.", "r²SCAN+U search for the lowest filling of the orbitals, 3 runs (20 atoms, 12 k-points, spin-polarised, light settings): 38 s to 3.7 min each on 4 vCPUs (Intel Xeon), summing to 6.0 min.", "r²SCAN+U relaxation, 3 runs (spin-polarised): from 6.1 min (20 atoms, 90 k-points, 7 steps) to 14 min (40 atoms, 100 k-points, 7 steps) on 16 vCPUs (Intel Xeon), summing to 32 min.", "r²SCAN+U single point with band energies, 4 runs (20 atoms, spin-polarised): from 36 s (60 k-points, bands at 21 k-points) to 2.5 min (200 k-points, bands at 183 k-points) on 16 vCPUs (Intel Xeon), summing to 6.8 min.", "r²SCAN+U+SOC single point with band energies, 2 runs (20 atoms, 60 k-points): 5.0 min (bands at 21 k-points) and 19 min (with a search for the band edges over many further k-points) on 16 vCPUs (Intel Xeon).", "Together these used 27 vCPU-hours."]}}